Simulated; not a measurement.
{"defect": "a dangling bond on Si, backed by three Si", "passivant": "F", "place": "0.8 Å into the Si₀.₇₅Ge₀.₂₅ from interface 2, strained Si₀.₇₅Ge₀.₂₅(001) under SiO₂", "stack": "SiO₂ on strained Si₀.₇₅Ge₀.₂₅(001)", "series": ["one dangling bond's passivants (at H110, a dangling bond on Si, backed by three Si) in a stack of SiO₂ on strained Si₀.₇₅Ge₀.₂₅(001), by the passivant", "F on the dangling bonds in a stack of SiO₂ on strained Si₀.₇₅Ge₀.₂₅(001)", "F, at the dangling bond that H110 leaves in a stack of SiO₂ on Si(001) (model 3), and in stacks of the same bonding, by the channel's share of Ge"], "model": "The clean cell has 208 atoms and is 10.9 × 10.9 Å in the plane. It repeats 18 Å of Si₀.₇₅Ge₀.₂₅ and 12 Å of amorphous SiO₂, with no vacuum. In the plane the Si₀.₇₅Ge₀.₂₅ has r²SCAN's lattice constant of Si (a = 5.444 Å). The alloy is ordered, but its atoms that bond to the film's anions are all Si, and so are those that bear H. Its band edges are those of a 16-atom cell of another order, which in r²SCAN lay within 0.06 eV (about 10% of the gap) of the mean of six random 64-atom ones. The film is one small, fully bonded network of about 2.2 g/cm³, which stands in for the glass. The channel's atoms with one, two and three bonds to O number 2, 5 and 2 at interface 1, and 2, 5 and 0 at interface 2. The cell has the bonds of a model of SiO₂ on Si(001). That is one of 48 networks that were annealed by switching bonds under a model of springs, with six H atoms on chosen sorts of site. The learned potential PET-MAD relaxed the lowest, and r²SCAN chose among eight for a low energy, a clean gap, a small field in the channel and a usual density. The cell was aged until 47 anneals and pushes with PET-MAD proposed nothing that r²SCAN put 0.01 eV lower. r²SCAN then relaxed its atoms and its period. A real interface has many local structures, and this is only one. The disorder of so small a cell leaves a built-in field of about 0.5 V/nm in the film, in HSE06, which shifts its levels with depth. The alloy's order has two planes of pure Si and two of half Ge in turn, which a trend with depth will follow. The three planes beside interface 2 have no Ge.", "method": "Plane-wave PAW DFT in our DFT code, with waves that fade out about a cutoff of 510 eV and end at 561, the one k-point (¼, ¼, ¼) and 0.01 eV of Gaussian smearing. The meta-GGA r²SCAN and the screened hybrid HSE06 each relaxed all the atoms, at a fixed lattice. The learned potential PET-MAD, which knows no charge, relaxed 12 starts of the bare defect and 40 with the passivant, and proposed their forms. Rough neutral single points, and then the relaxed states' orbitals, suggested which charges could be stable with the Fermi level between about -1.6 and 2.5 eV on HSE06's scale below. No charge past ±4 was tried, nor past ±2 in a cell that differs from the clean one only by an O atom or an added H. r²SCAN relaxed the likeliest forms, and any that were built by rule, with the charge +1, 0 or −1 when bare and 0 with the passivant. In each charge that the passivated one held, it also relaxed any new form among the lowest two that another learned potential found from those forms and 32 or more distortions. For the passivated defect that search had two rounds, whose starts and forms are counted together, repeats included. The second had more and other distortions, and handed up to twice as many forms to r²SCAN. HSE06 relaxed the lowest of them, and further starts. Each charge's lowest state was then solved again with a free spin and a search for lower electronic states. A charge counts only if it stays at the defect, and its periodic images are removed by this study's own solution of Komsa and Pasquarello's model for layered dielectrics. The single points are only of the charges that HSE06 holds. So small a cell can't show a shallow level. A layer's band edges are calculated apart, in the same functional on a k-mesh, and lined up by the potential at its inner atoms. They are the bulk material's, and lack a thin layer's confinement, though a monolayer's are those of the lone sheet. A crystal's have r²SCAN's shift from spin–orbit coupling, which nothing else has, and a glass's lie in the tails of its bands. No energy has vibrations or temperature.", "known_errors": "Against 10 measured activation energies of H₂'s reaction with dangling bonds and of the H's loss, with zero-point terms, HSE06 was 0.35 eV off on average (16% of their size). That missed our marks, but beat predicting no change between like cases. The others' mean misses were: HISS 0.36 eV (17%), r²SCAN 0.39 eV (18%). At the Si and Ge of a channel, its barriers counted from H₂ in the gas were on average 0.33 eV too low (21%), and its energies to free an H atom 0.48 eV too high (18%). Some of the measured barriers count from H₂ dissolved in the oxide, which could move that first error by 0.1 eV (6%) either way. Those are all in Si, SiGe, SiC or SiO₂, and no other material's, passivant's or step's energy was checked. r²SCAN's anharmonic X–H stretches were on average 2.6% from 12 measured ones, some of them on free surfaces. That failed our check, as it did no better between like cases than predicting no change. Against 10 measured levels of dangling bonds at Si and SiC under SiO₂, HSE06 was 0.58 eV off on average (28% of the gap). That failed our check, as it did no better between like cases than predicting no change. On Si its +1/0 levels were on average 0.31 eV too low (28%), and its 0/−1 levels 0.13 eV too high (12%). On SiC those of a C adatom over a second-layer C, which may not be the measured centre, were 2.01 eV too high (62%). Against 46 measured levels of main-group defects in bulk crystals, placed in the middle of such stacks' channels, HSE06 gave a value for 43, and was 0.13 eV off on average (7% of the gap). That missed our marks, but beat predicting no change between like cases. Against 24 measured levels of transition metals placed likewise, HSE06 was 0.18 eV off on average (13% of the gap). That passed our check. Against 9 measured levels in insulators, which are less surely assigned, HSE06 gave a value for 7, and was 0.54 eV off on average (8% of the insulator's calculated gap), mostly too low. That missed our marks, but beat predicting no change between like cases. Against 36 measured valence offsets at insulators, HSE06 was 0.73 eV off on average (36% of their size), mostly too low. That missed our marks, but beat predicting no change between like cases. HSE06's isotropic hyperfine couplings were a median of 22% from 9 measured ones. That missed our marks, but beat predicting no change between like cases. A 4×4 k-mesh moved r²SCAN's formation energies of seven defects by up to 0.03 eV (about 1%) in a stack on Si that is 12 Å wide, and a Si vacancy's by 0.18 eV (about 5%) in one of 11 Å. The search for forms had one round unless the method says two, and it can miss a lower one, above all in a glass. After one round, a harder search put some charge over 0.1 eV lower in r²SCAN in 18 of 70 random defects, by 0.55 eV on average (19% of those formation energies) and up to 1.3. After two, a third round did so in 8 of 50 others, by 0.47 eV on average (23% of those formation energies) and up to 1.0. A state with fewer than two unpaired electrons had our DFT code's light search for lower electronic states, and its standard one lowered none of 180 such states. In 139 defects, VASP's r²SCAN levels on the same structures differed by 0.02 eV on average (0.8% of the first layer's HSE06 gap). In 73 cases drawn at random, a wider search from another seed found a passivated form over 0.1 eV lower in r²SCAN for 21, by up to 3.44 eV (74% of its binding energy). In 69 cases, VASP's r²SCAN binding energy on the same structures differed by 0.03 eV on average (0.5%).", "notes": ["The stack was built round an H atom at this site, so a larger passivant may have less room than one that was there as the insulator grew.", "In each charge the search preferred forms in which the passivant stays as a cap on that atom. One with other bonds can be lower.", "The lone interstitial: In HSE06's charge +1 it brings the new bonds Si55–F209 and Si64–F209. In HSE06's charge −1 it brings the new bond Si40–F209.", "Bare: At a level outside the gap of Si₀.₇₅Ge₀.₂₅, one of the two charges would in time give its carrier to those bands. It stays at the defect here, since this thin cell's gap is wider or its own atoms hold it.", "With the passivant: No other charge was run, as no form had an orbital at the defect that could take one in that range. This cell can't show a shallow level."], "conventions": "Edges, levels and orbitals count from each functional's own valence edge of Si₀.₇₅Ge₀.₂₅, where that layer comes nearest to the bare defect, though a lone interstitial inside that layer counts from the edge at its own place. A built-in field makes that edge vary with depth, which moves any energy that changes the charge. A binding energy is what it takes to remove the passivant, and a reaction energy is negative where passivation gives energy off. An energy at an edge or at mid-gap has the Fermi level there in Si₀.₇₅Ge₀.₂₅, and each defect in its lowest held charge. Atoms keep their numbers in the clean stack, added ones follow those, and z runs across the layers. Each near atom is at its periodic image nearest the defect, so a bond may cross the cell's edge. An IAO charge is an atom's charge in our DFT code's intrinsic atomic orbitals.", "band_edges_eV": {"HSE06": {"Si₀.₇₅Ge₀.₂₅": {"valence": 0.0, "conduction": 0.91}, "amorphous SiO₂": {"valence": -4.39, "conduction": 3.08}}, "HISS": {"Si₀.₇₅Ge₀.₂₅": {"valence": 0.0, "conduction": 1.17}, "amorphous SiO₂": {"valence": -4.91, "conduction": 3.64}}, "TASK": {"Si₀.₇₅Ge₀.₂₅": {"valence": 0.0, "conduction": 0.84}, "amorphous SiO₂": {"valence": -4.13, "conduction": 4.37}}, "r²SCAN": {"Si₀.₇₅Ge₀.₂₅": {"valence": 0.0, "conduction": 0.57}, "amorphous SiO₂": {"valence": -3.77, "conduction": 2.59}}, "G₀W₀ from HSE06, in the bulk crystal, on HSE06's scale, with no like correction to the defect's levels": {"known_error": "G₀W₀'s edges aren't shown to be better than the hybrids'. It has no vertex terms or vibrations, its gap of Si is 1.41 eV, or 26% over the 1.12 measured at room temperature, and a start from r²SCAN made seven crystals' gaps 6 to 15% narrower.", "Si₀.₇₅Ge₀.₂₅": {"valence": -0.55, "conduction": 0.63}}}, "binding_energy_eV": {"against a free F atom": {"with both in charge 0": {"HSE06": 5.49, "HISS": 5.62, "r²SCAN": 5.66}, "at the valence edge": {"HSE06": 5.49, "HISS": 5.62, "r²SCAN": 5.66}, "at mid-gap": {"HSE06": 5.49, "HISS": 5.62, "r²SCAN": 5.66}, "at the conduction edge": {"HSE06": 5.26, "HISS": 5.44, "r²SCAN": 5.52}}, "against interstitial F, as found at one place 8.4 Å into the Si₀.₇₅Ge₀.₂₅": {"at the valence edge, where HSE06 gives that the charge +1": {"HSE06": 2.47, "r²SCAN": 2.63}, "at mid-gap, where HSE06 gives that the charge +1": {"HSE06": 2.93, "r²SCAN": 2.91}, "at the conduction edge, where HSE06 gives that the charge −1": {"HSE06": 2.46, "r²SCAN": 2.6}}}, "reaction_energy_at_mid-gap_eV": {"exchanging atoms with F₂ molecules": {"HSE06": -4.72, "HISS": -4.97, "r²SCAN": -4.8}, "from HF, giving off 1/2 H₂": {"HSE06": -1.81, "HISS": -1.93, "r²SCAN": -1.98}}, "effect on the gap of Si₀.₇₅Ge₀.₂₅": {"bare, it has a deep level in the gap; with the passivant, it is neutral across the gap": ["HSE06", "HISS", "r²SCAN"]}, "lowest_held_charges_as_the_Fermi_level_rises_through_that_gap": {"bare": {"HSE06": ["0", "−1"], "HISS": ["0", "−1"], "TASK": ["0", "−1"], "r²SCAN": ["0", "−1"]}, "passivated": {"HSE06": ["0"], "HISS": ["0"], "r²SCAN": ["0"]}}, "charge_transition_levels_eV": {"bare": {"+1/0": {"HSE06": -0.31, "HISS": -0.24, "TASK": -0.58}, "0/−1": {"HSE06": 0.68, "HISS": 1.0, "TASK": 0.53, "r²SCAN": 0.44}}, "passivated": "No deep level was found."}, "agreement_of_the_functionals": {"spread_of_the_binding_energy_at_mid-gap": "0.17 eV, or 3% of HSE06's binding energy", "all_give_the_reaction_with_the_elements_one_sign": true, "all_give_one_effect_on_the_gap": true}, "bare_at_mid-gap_in_HSE06": [{"charge": "0", "net_spin_moment_mu_B": 1, "atoms": [{"atom": "Si7", "bonds_angstrom": {"Si15": 2.346, "Si16": 2.351, "Si8": 2.411}, "bond_angles_degrees": [109.3, 109.7, 110.1], "iao_charge": -0.02, "iao_charge_in_the_clean_stack": 0.1}], "largest_move_of_a_host_atom_angstrom": {"within 5 Å": 0.09, "beyond": 0.06}, "hirshfeld_spins": {"Si7": 0.56}, "hyperfine_couplings_MHz": [{"atom": "Si7", "isotope": "Si-29", "isotropic": -278.1, "principal_values": [-415.8, -210.5, -208.0]}, {"atom": "Si23", "isotope": "Si-29", "isotropic": -43.3, "principal_values": [-47.4, -42.2, -40.4]}, {"atom": "Si24", "isotope": "Si-29", "isotropic": -38.6, "principal_values": [-42.5, -37.6, -35.8]}, {"atom": "Si8", "isotope": "Si-29", "isotropic": -15.1, "principal_values": [-25.7, -10.8, -8.6]}], "localised_orbitals": [{"eV": -0.5, "spin": "up", "filling": 1.0, "share_on_the_near_atoms": 0.47, "largest_shares": {"Si7": 0.24}}, {"eV": 0.91, "spin": "down", "filling": 0.0, "share_on_the_near_atoms": 0.67, "largest_shares": {"Si7": 0.34, "Si8": 0.06}}], "included_correction_for_periodic_images_eV": 0.0}], "passivated_in_HSE06": [{"charge": "0", "net_spin_moment_mu_B": 0, "atoms": [{"atom": "F209", "bonds_angstrom": {"Si7": 1.609}, "iao_charge": -0.53}, {"atom": "Si7", "bonds_angstrom": {"F209": 1.609, "Si15": 2.356, "Si16": 2.383, "Si8": 2.426}, "bond_angles_degrees": [101.4, 108.4, 108.4, 109.8, 109.9, 118.7], "iao_charge": 0.62, "iao_charge_in_the_clean_stack": 0.1}], "new_bonds_angstrom": {"Si7–F209": 1.61}, "largest_move_of_a_host_atom_angstrom": {"within 5 Å": 0.11, "beyond": 0.04}, "included_correction_for_periodic_images_eV": 0.0, "near_atoms_angstrom": {"Si7": [0.17, 0.07, 0.78], "F209": [-0.17, -0.07, -0.78], "Si8": [1.89, 1.78, 0.75], "Si15": [-1.72, 0.86, 1.95], "Si16": [1.03, -1.84, 1.93], "O175": [-2.03, -2.17, -0.34], "O185": [2.11, 2.23, -0.83], "O186": [-0.24, -2.25, -2.27], "Si128": [-1.8, -2.09, -1.95], "O167": [-2.43, -0.71, -2.52], "O146": [2.34, -1.51, -2.32], "O170": [-0.91, 2.67, -2.63], "O161": [-2.71, 2.67, -0.71], "Si116": [1.15, -2.35, -3.06], "Si23": [-0.43, 2.2, 3.39], "Si24": [2.4, -0.54, 3.34], "Si14": [1.01, 3.51, 2.08], "Si11": [3.71, 0.84, 1.95], "O159": [0.13, 0.85, -4.38]}}], "run_times": ["r²SCAN relaxation in our DFT code, 10 runs (207 to 208 atoms): 37 to 139 s each on 16 vCPUs (AMD EPYC).", "search of the defect's forms with the learned potential PET-MAD, 5 runs (207 to 209 atoms): 106 to 258 s each on 16 vCPUs (AMD EPYC, Intel Xeon).", "r²SCAN single point with a search for lower states in our DFT code, 6 runs (207 to 208 atoms): 78 to 236 s each on 16 vCPUs (AMD EPYC).", "r²SCAN rough single points on the proposed forms in our DFT code, 11 runs (207 to 209 atoms): 39 to 123 s each on 16 vCPUs (AMD EPYC, AMD EPYC 9755, Intel Xeon 6975P-C, Intel Xeon Platinum 8488C).", "HSE06 relaxation in our DFT code, 3 runs (207 to 208 atoms): 174 to 420 s each on 16 vCPUs (AMD EPYC).", "HSE06 single point with a search for lower states in our DFT code, 4 runs (208 to 209 atoms): 29 to 34 s each on one H100.", "HSE06 relaxation in our DFT code (207 atoms): 17 s on one H200.", "HSE06 single point with a search for lower states in our DFT code, 3 runs (207 atoms): 27 to 39 s each on one H200.", "HISS single point with a search for lower states in our DFT code, 4 runs (207 to 208 atoms): 49 to 67 s each on one H200.", "TASK single point with a search for lower states in our DFT code, 4 runs (207 to 208 atoms): 84 to 272 s each on 16 vCPUs (AMD EPYC).", "r²SCAN relaxation in our DFT code, 28 runs (208 to 209 atoms): 10 to 19 s each on one H100.", "relaxations with a learned potential, and not DFT, 6 runs (208 to 209 atoms): 5 to 13 s each on one shared H100.", "r²SCAN single point with a search for lower states in our DFT code, 3 runs (208 to 209 atoms): 11 s each on one H100.", "HSE06 relaxation in our DFT code, 6 runs (208 to 209 atoms): 14 to 32 s each on one H100.", "HISS single point with a search for lower states in our DFT code (208 atoms): 46 s on one H100."]}